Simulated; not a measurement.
{"formula": "Mg5Sb3", "space_group": "Cm", "property": "band gap", "method": {"name": "HSE06, without phonons or spin–orbit coupling, but for the values that name the coupling", "program": "dft", "known_error": "In our tests on 27 semiconductors to which it gave under 1 eV, HSE06 missed the measured gap by 0.2 eV on average."}, "notes": ["HSE06's band edges were sought on its k-mesh, at points where the ground state's bands lie at or near their edges, and where its own levels pointed to a narrower gap. So a place that symmetry doesn't fix is usually taken from those bands, and is only rough.", "The change that spin–orbit coupling makes to the gap is from HSE06 made self-consistent with it.", "Coordinates of k are in the reciprocal axes of the conventional cell."], "caution": "The crystal's structure or ground state is in some doubt; see the notes after the results.", "structure": {"cell": {"a": 8.202, "b": 13.638, "c": 8.81, "beta": 116.77}, "sites": [["Mg", "2a", 0.0401, 0, -0.1227], ["Mg", "2a", 0.5, 0, 1], ["Mg", "4b", 0.0097, 0.104, 0.5534], ["Mg", "4b", -0.0011, 0.3764, 0.4343], ["Mg", "4b", 0.1584, 0.2948, 0.811], ["Mg", "4b", 0.5526, 0.3238, 0.2119], ["Sb", "2a", 0.6414, 0, 0.7458], ["Sb", "2a", 0.8776, 0, 0.2324], ["Sb", "4b", 0.3076, 0.1561, 0.0734], ["Sb", "4b", 0.286, 0.2373, 0.564]], "relaxed_in": "r²SCAN+rVV10", "starting_structure": "a calculated one from the Alexandria database"}, "values": {"band_gap_eV": 0.81, "gap_type": "indirect", "valence_top_at": "near k = (0.57, 0, 0.11)", "conduction_bottom_at": "near k = (0, 0.71, 0.5)", "least_direct_gap_eV": 1.08, "least_direct_gap_at": "near k = (0.61, 0, −0.54)", "band_gap_with_spin_orbit_eV": 0.78, "least_direct_gap_with_spin_orbit_eV": 1.07}, "ground_state": {"method": "r²SCAN+rVV10", "program": "dft", "energy_above_hull_meV_per_atom": 113, "band_gap_eV": 0.71, "band_gap_with_spin_orbit_eV": 0.68, "magnetic_order": "none"}, "notes_on_the_results": {"notes": ["The remaining notes are on the crystal's structure and ground state.", "The crystal's relaxation moved far from the starting structure.", "Another structure of this formula, one built by analogy with a form of Ca₅Sb₃, in space group Pnma, lies 52 meV per atom below the crystal."]}, "run_times": {"this_property": ["HSE06 single point with band energies (16 atoms, 36 k-points, bands at 11 k-points): 64 s on 32 vCPUs (Intel Xeon).", "HSE06 single point with band energies (16 atoms, 8 k-points, bands at 3 k-points): 40 s on 16 vCPUs (Intel Xeon).", "HSE06+SOC single point with band energies (16 atoms, 8 k-points, bands at 3 k-points): 70 s on 32 vCPUs (AMD EPYC).", "Together these used 82 vCPU-minutes."]}}